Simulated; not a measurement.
{"formula": "C6H6N4O3Pb", "space_group": "P-1", "property": "point defect", "of": {"defect": "F on O's site", "site": ["O", "2i", 0.2069, 0.1053, 0.017]}, "method": {"name": "r²SCAN+rVV10 supercell at one k-point, searched from several starting structures in PBEsol, relaxed in VASP, given its energies by single points in our DFT code, corrected for its size, and set against HSE06's band edges", "program": "VASP 6.6.1 for the supercells' structures, with our DFT code for their energies, our DFT code for the band edges and the permittivity, and pydefect 0.10.1 for the correction", "known_error": "Twenty donors' levels were 0.15 eV from measured ones on average, but the seven deeper than 0.1 eV were 0.4 off and the worst 1.4; formation energies were 0.5 eV off for Schottky and Frenkel pairs, nearly all in halides, and a like calculation of neutral oxygen vacancies was 0.8 eV off. All those tests but the oxygen vacancies' had VASP's energies for the supercells, and not our DFT code's. The cells weren't relaxed again in our DFT code, which would usually change the energies only slightly. A capture's relaxation and emission peak are more sensitive to that."}, "notes": ["Charges from +1 to −1 were calculated, in a supercell of 120 atoms whose images lie 10.6 Å apart. There, at one mean-value k-point, away from Γ, VASP relaxed 13 defect structures with PBEsol, and then, with r²SCAN+rVV10, the best at each charge that the defect held. A relaxation stops, often at its first step in the second functional, once it is predicted to gain under 4 meV more in the first or 8 meV in the second, and that gain is counted. One that runs out of steps may have up to 50 meV left. The size correction (after Kumagai and Oba) uses a static permittivity of 6.1 to 11.1 by axis. Of three sites it is on the one that is lowest at a charge of +1, by 0.80 and 0.91 eV in PBEsol. Its other charges were started only there, and on another site its levels may differ.", "Only the nearest neighbours are listed, so longer bonds may be left out. In such a compound of Pb, HSE06's gap may be too wide as well as too narrow, and the levels' depths err with it. The edges' error also passes into the formation energies of charged states, and of those with a shallow or localised carrier.", "The remaining notes are on the crystal's structure and ground state.", "r²SCAN makes azides too stable beside N₂. So an azide can seem stable though the real one would release energy by giving off N₂.", "The gap in r²SCAN+rVV10 is typically 20 to 30% too narrow, by our tests."], "caution": "Some of these results are doubtful; see the notes after them.", "values": {"host_band_gap_eV": 3.6, "stable_charges": [1, 0, -1], "transition_levels": [{"charges": "+1/0", "above_valence_band_eV": 2.13, "below_conduction_band_eV": 1.47, "kind": "electron localised at the defect"}, {"charges": "0/-1", "above_valence_band_eV": null, "below_conduction_band_eV": null}], "formation_energy_with_fermi_level_at_valence_band_top_eV": {"+1": -0.74, "0": 1.38, "-1": 4.5}, "formation_energy_with_fermi_level_in_mid_gap_eV": 1.06, "growth_for_these_energies": {"chemical_potentials_from_elements_at_0_K_eV": {"F": -3.86, "O": -2.55}, "in_equilibrium_with": ["the phases into which the crystal would decompose, in its place", "elemental C", "solid C₃H₆N₆", "solid Pb₂O(CO₃) from the Materials Project", "solid NH₄CH₂O₂N from the Materials Project", "solid NH₄F·NH₃ from the Materials Project", "solid Pb₂(CO₃)F₂ from the Materials Project"]}, "unpaired_electrons": {"+1": 0, "0": 1, "-1": 0}, "capture_of_a_carrier": {"charge_before": 0, "captures": "hole", "zero_phonon_line_eV": 2.13, "relaxation_energy_eV": 1.99, "mean_phonon_energy_meV": 80, "huang_rhys_factor": 25.0, "classical_barrier_to_nonradiative_capture_eV": 0.0, "emission_peak_if_radiative_eV": null, "emission_width_at_300_K_eV": null}}, "structure": {"cell": {"a": 6.864, "b": 7.92, "c": 8.559, "alpha": 87.19, "beta": 70.17, "gamma": 69.75}, "sites": [["Pb", "2i", 0.0627, 0.4114, 0.2236], ["C", "2i", 0.1636, 0.9075, 0.6363], ["C", "2i", 0.1626, 0.2216, 0.6051], ["C", "2i", 0.2291, 0.0339, 0.5339], ["C", "2i", 0.3257, 0.6893, 0.4183], ["C", "2i", 0.3478, 0.9822, 0.3655], ["C", "2i", 0.3972, 0.807, 0.3069], ["O", "2i", 0.0701, 0.2532, 0.7622], ["O", "2i", 0.1926, 0.343, 0.51], ["O", "2i", 0.2069, 0.1053, 0.017], ["N", "2i", 0.2088, 0.7389, 0.58], ["N", "2i", 0.21, 0.5351, 0.9174], ["N", "2i", 0.3157, 0.6284, 0.9093], ["N", "2i", 0.4226, 0.7165, 0.9025], ["H", "2i", 0.0662, 0.9442, 0.7672], ["H", "2i", 0.1612, 0.1453, 0.9207], ["H", "2i", 0.2842, 0.9754, -0.0049], ["H", "2i", 0.3615, 0.5504, 0.379], ["H", "2i", 0.4036, 0.0774, 0.283], ["H", "2i", 0.4917, 0.7609, 0.1775]], "relaxed_in": "r²SCAN+rVV10", "starting_structure": "a measured one from the Crystallography Open Database"}, "ground_state": {"method": "r²SCAN+rVV10", "program": "our DFT code", "energy_above_hull_meV_per_atom": 235, "magnetic_order": "none"}, "notes_on_the_results": {"notes": ["Aligned by the mean electrostatic potential, HSE06's valence-band top lies 0.43 eV below r²SCAN+rVV10's, and its conduction-band bottom 0.44 eV above r²SCAN+rVV10's, whose gap is 2.73 eV with the supercell's settings. These values leave out spin–orbit coupling, which hardly changes the ground state's gap. Unless it is said below, a deep level stays put while those edges move, so its depth changes by that edge's shift.", "The formation energies and levels are from single points in our DFT code with r²SCAN+rVV10, at the same k-point, on the structures that VASP relaxed: the perfect cell's and the defect's at charges of +1, 0 and −1, and also as the trapped electron distorts it. The elements' energies are our DFT code's too, as the chemical potentials are. The structures, the spins, the orbitals that decide which states count and the relaxation that follows a capture are VASP's. So are r²SCAN's own gap and band edges above, and the energy by which the perfect crystal traps a carrier, which therefore compares only roughly with the energies here.", "At the level (+1/0) the electron is localised on a bonded pair of N that were 1.16 Å apart. Its energy is taken from the orbital that it fills, in the distorted cell with that orbital empty, since r²SCAN would spread it out, and moves with the conduction-band bottom from r²SCAN to HSE06. The level (0/−1) isn't settled, since if the localised electron comes out too deep, it comes out too near the conduction band. The crossing (+1/−1) doesn't depend on that, and lies 2.62 eV above the valence-band top.", "At a charge of +1, it has 2 H at 1.24 to 1.31 Å, where O had 2 H at 0.98 Å, and lies 0.5 Å off the site, and 2 H atoms have moved 0.6 to 0.7 Å away from the defect's site. At a charge of −1, it has 4 H at 2.14 to 2.44 Å and 1 Pb at 2.17 Å, where O had 3 H at 0.97 to 2.27 Å, and lies 0.9 Å off the site, and 2 H atoms have moved 1.0 to 1.1 Å off their sites. At a charge of 0 the defect has the localised electron. It is shared by two N that were already bonded, and hold 46% and 31% of its orbital. Their bond lengthens from 1.16 to 1.21 Å. The first N's bond to Pb, of 2.67 Å, shortens by 0.11 Å. Another bond of 1.08 Å, between one H and one O, lengthens by 0.28 Å.", "By these energies the crystal can't form from H₂, N₂ and O₂ at 1000 K and 1 bar (−0.71 eV for H, −1.03 eV for N and −1.10 eV for O), so, of the growths that its competing phases allow, the one that needs the least of those gases is taken, whether or not it is the best. These energies put the crystal 235 meV per atom above its competing phases of other formulas, so it is taken as level with them, which narrows the chemical potentials' range or fixes them.", "At a charge of 0 the defect can capture a hole from the valence-band top, which frees 2.13 eV. The atoms then move, by 4.1 amu^½ Å in mass-weighted distance, and give 1.99 eV to phonons, so the emission peaks at 0.13 eV. Of that relaxation, 0.31 eV is the correction for the cell's size, mostly for the ions' polarisation beyond it. The motion and its forces are only those within the cell. By the forces that set off that motion, the phonons' mean energy is 80 meV, and so the Huang–Rhys factor is 25. That makes the band 0.94 eV wide at half its height in the cold, and 0.98 eV at 300 K. The two states' parabolas cross 0.00 eV up, which is the classical barrier to capture without light. Any error in HSE06's gap passes into these energies. Stiff modes rule the phonons' mean energy, so the Huang–Rhys factor is a lower bound. By these energies so much of what the capture frees goes to phonons that it would hardly give light, so its peak and width are only for information. The hole is taken from its band's edge, though by this method it first traps itself in this crystal, by 0.55 eV, which would lower the zero-phonon line by as much. In our tests in GaN, this method's emission peaks were 0.15 to 0.9 eV too low.", "By this method an electron also traps itself in the perfect crystal, by perhaps 0.47 eV, so no more than the rest of its depth binds it to the defect.", "These numbers aren't settled, and are only for information. Counted from the valence-band top, the runs put the level (0/−1) at 3.12 eV.", "With the Fermi level less than 0.74 eV above the valence-band top its energy is below zero, so it would form until it had pushed the Fermi level back. No growth is in equilibrium with so unstable a crystal. Its own atoms' chemical potentials are on average 0.24 eV higher than those that are used, and one element's may be many times that, which would shift the formation energies, but not the levels."]}, "run_times": {"this_property": ["Our DFT code, r²SCAN single point, 2 runs (40 atoms): 8 s (36 k-points) and 19 s (120 k-points) on 16 vCPUs (AMD EPYC).", "Our DFT code, r²SCAN single point with band energies, 4 runs (40 atoms): from 12 s (36 k-points, bands at 30 k-points) to 23 s (60 k-points, bands at 4 k-points) on 16 vCPUs (AMD EPYC), summing to 77 s.", "Our DFT code, HSE06 single point with band energies (40 atoms, 36 k-points, bands at 3 k-points): 2.5 min on 32 vCPUs (Intel Xeon).", "Our DFT code, r²SCAN DFPT Γ-point phonons, permittivity and Born charges with their ground state (40 atoms, 48 k-points, further k-points of its own for the field's response): 4.3 min on 16 vCPUs (Intel Xeon).", "pydefect, finite-size charge corrections, 26 runs: 2 to 6 s each on 4 vCPUs, summing to 82 s.", "Our DFT code, r²SCAN+rVV10 single point, 5 runs (120 atoms, 1 k-point): from 22 s to 1.8 min (spin-polarised) on 4 vCPUs (Intel Xeon), summing to 5.0 min.", "Our DFT code, r²SCAN+rVV10 single point with band energies, 2 runs (40 atoms, 60 k-points): 62 s (bands at 4 k-points) and 1.9 min (bands at 13 k-points) on 4 vCPUs (Intel Xeon).", "Its runs, timed or not, include those on the perfect crystal, and any on an element, but not those behind its hull of competing phases."]}}